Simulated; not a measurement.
{"series": "Core levels of the products of the adsorption of compounds of B on α-cristobalite SiO₂(101) with 2.4 OSiMe₃ and 2.4 OH per nm²", "what_changes": "the ligands", "about": "These values are gathered from the members' own records, and the series may have further members that aren't given here. A pair of members is compared in the methods that have both. The methods disagree on it if two put it in opposite orders, each by more than any stated margin, and it's otherwise too close to tell if one is within that margin. Signs are counted likewise. A percentage is null where the mean size is within the margin. Agreement between methods doesn't show that they're right.", "quantities": [{"quantity": "B 1s binding energy from the clean face's vacuum level, in eV", "methods_and_checks": ["Plane-wave PAW DFT in VASP 6.6.1, as the difference of total energies with and without a core hole, corrected on a surface for the hole's periodic images. Each functional takes the same structure, which r²SCAN+rVV10 in our DFT code relaxed, mostly from a learned potential's proposal. Each element's binding energies are tied to one measured line, so the functionals' agreement on their size shows little, and it's their changes between members that test them. The runs have a frozen core, and on our test molecules r²SCAN's 2p shifts of Al, Si, P and S were on average 6 to 7% larger than all-electron PySCF's, by up to 0.6 eV, and some metals' were off by as large a share or more. A small shift whose initial- and final-state parts nearly cancel can be off by a larger one. A member with unlike atoms of an element gives the sort that its note names. Unless the quantity names an element, that atom can be of another element from one member to the next, as the one that binds comes first. Outside metals each face has its own zero, its vacuum level, so a change of binding energy between faces includes that of their potentials, and spectra wouldn't show it as it stands. Members can differ in their site and coverage, and their own records have the known errors."], "members": [{"member": "BH3", "note": "1s of B in BH3, bonded to 3 H, and to C and Si of the surface; its sort is unchecked against measurements", "r²SCAN": 194.09, "HSE06": 193.94, "PBEsol": 194.25}, {"member": "BCl3", "note": "1s of B in BCl2, bonded to 2 Cl, and to C of the surface; its own record has a doubt; its sort is unchecked against measurements. Its energy was slow to settle, probably as electrons drifted into a level that the hole pulls down, so every functional's value may include some or all of that transfer.", "r²SCAN": 197.33, "HSE06": 197.33, "PBEsol": 197.36}], "agreement": {"margin": 0.1, "all methods": {"on_each_member's_sign": {"agree": 2, "disagree": 0}, "on_each_pair's_order": {"agree": 1, "disagree": 0}}, "HSE06 against r²SCAN": {"on_each_member's_sign": {"agree": 2, "disagree": 0}, "on_each_pair's_order": {"agree": 1, "disagree": 0}, "mean_difference": -0.075, "mean_absolute_difference_as_percent_of_the_mean_size": 0.0, "mean_absolute_difference_in_changes_between_members_as_percent_of_their_mean_size": 4.6}, "PBEsol against r²SCAN": {"on_each_member's_sign": {"agree": 2, "disagree": 0}, "on_each_pair's_order": {"agree": 1, "disagree": 0}, "mean_difference": 0.095, "mean_absolute_difference_as_percent_of_the_mean_size": 0.0, "mean_absolute_difference_in_changes_between_members_as_percent_of_their_mean_size": 4.0}}}, {"quantity": "shift of the named atom's line from the free molecule's, in eV", "methods_and_checks": ["Plane-wave PAW DFT in VASP 6.6.1, as the difference of total energies with and without a core hole, corrected on a surface for the hole's periodic images. Each functional takes the same structure, which r²SCAN+rVV10 in our DFT code relaxed, mostly from a learned potential's proposal. Each element's binding energies are tied to one measured line, so the functionals' agreement on their size shows little, and it's their changes between members that test them. The runs have a frozen core, and on our test molecules r²SCAN's 2p shifts of Al, Si, P and S were on average 6 to 7% larger than all-electron PySCF's, by up to 0.6 eV, and some metals' were off by as large a share or more. A small shift whose initial- and final-state parts nearly cancel can be off by a larger one. A member with unlike atoms of an element gives the sort that its note names. Unless the quantity names an element, that atom can be of another element from one member to the next, as the one that binds comes first. Outside metals each face has its own zero, its vacuum level, so a change of binding energy between faces includes that of their potentials, and spectra wouldn't show it as it stands. Members can differ in their site and coverage, and their own records have the known errors."], "members": [{"member": "BH3", "note": "1s of B in BH3, bonded to 3 H, and to C and Si of the surface; counted from free BH3's B bonded to 3 H; its sort is unchecked against measurements", "r²SCAN": -3.75, "HSE06": -3.75, "PBEsol": -3.94}, {"member": "BCl3", "note": "1s of B in BCl2, bonded to 2 Cl, and to C of the surface; counted from free BCl3's B bonded to 3 Cl; its own record has a doubt; its sort is unchecked against measurements. Its energy was slow to settle, probably as electrons drifted into a level that the hole pulls down, so every functional's value may include some or all of that transfer.", "r²SCAN": -2.65, "HSE06": -2.65, "PBEsol": -2.62}], "agreement": {"margin": 0.1, "all methods": {"on_each_member's_sign": {"agree": 2, "disagree": 0}, "on_each_pair's_order": {"agree": 1, "disagree": 0}}, "HSE06 against r²SCAN": {"on_each_member's_sign": {"agree": 2, "disagree": 0}, "on_each_pair's_order": {"agree": 1, "disagree": 0}, "mean_difference": 0.0, "mean_absolute_difference_as_percent_of_the_mean_size": 0.0, "mean_absolute_difference_in_changes_between_members_as_percent_of_their_mean_size": 0.0}, "PBEsol against r²SCAN": {"on_each_member's_sign": {"agree": 2, "disagree": 0}, "on_each_pair's_order": {"agree": 1, "disagree": 0}, "mean_difference": -0.08, "mean_absolute_difference_as_percent_of_the_mean_size": 3.4, "mean_absolute_difference_in_changes_between_members_as_percent_of_their_mean_size": 20.0}}}, {"quantity": "shift from the substrate's own line, of a surface atom that the species has changed, in eV", "methods_and_checks": ["Plane-wave PAW DFT in VASP 6.6.1, as the difference of total energies with and without a core hole, corrected on a surface for the hole's periodic images. Each functional takes the same structure, which r²SCAN+rVV10 in our DFT code relaxed, mostly from a learned potential's proposal. Each element's binding energies are tied to one measured line, so the functionals' agreement on their size shows little, and it's their changes between members that test them. The runs have a frozen core, and on our test molecules r²SCAN's 2p shifts of Al, Si, P and S were on average 6 to 7% larger than all-electron PySCF's, by up to 0.6 eV, and some metals' were off by as large a share or more. A small shift whose initial- and final-state parts nearly cancel can be off by a larger one. A member with unlike atoms of an element gives the sort that its note names. Unless the quantity names an element, that atom can be of another element from one member to the next, as the one that binds comes first. Outside metals each face has its own zero, its vacuum level, so a change of binding energy between faces includes that of their potentials, and spectra wouldn't show it as it stands. Members can differ in their site and coverage, and their own records have the known errors."], "members": [{"member": "BH3", "note": "2p3/2 of surface Si bonded to H, O and 2 C, and to B of the species; its sort is unchecked against measurements", "r²SCAN": -1.01, "HSE06": -0.96, "PBEsol": -0.87}, {"member": "BCl3", "note": "2p3/2 of surface Si bonded to O and 2 C, and to Cl of the species; its sort is unchecked against measurements", "r²SCAN": -1.16, "HSE06": -1.16, "PBEsol": -1.03}], "agreement": {"margin": 0.1, "all methods": {"on_each_member's_sign": {"agree": 2, "disagree": 0}, "on_each_pair's_order": {"agree": 1, "disagree": 0}}, "HSE06 against r²SCAN": {"on_each_member's_sign": {"agree": 2, "disagree": 0}, "on_each_pair's_order": {"agree": 1, "disagree": 0}, "mean_difference": 0.025, "mean_absolute_difference_as_percent_of_the_mean_size": 2.3, "mean_absolute_difference_in_changes_between_members_as_percent_of_their_mean_size": 33.3}, "PBEsol against r²SCAN": {"on_each_member's_sign": {"agree": 2, "disagree": 0}, "on_each_pair's_order": {"agree": 1, "disagree": 0}, "mean_difference": 0.135, "mean_absolute_difference_as_percent_of_the_mean_size": 12.4, "mean_absolute_difference_in_changes_between_members_as_percent_of_their_mean_size": 6.7}}}]}